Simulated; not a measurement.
{"formula": "Zr3CoAu", "space_group": "C2/m", "property": "optical response and colour of a metal", "method": {"name": "r²SCAN", "program": "dft", "known_error": "In our tests on 21 metals, its reflectance near 633 nm missed the measured one by 4 percentage points in the median, but by 19 to 28 in copper, TiN and AuAl₂, and in an earlier test by 38 in VN."}, "notes": ["The spectrum is that of independent particles, without local fields or spin–orbit coupling. The free electrons' damping isn't calculated, but taken as 0.1 eV. The transitions between bands are smeared by 0.1 eV, and their lifetimes, which would smooth peaks and dips, are left out.", "A reflectance is a flat surface's at normal incidence, and the colour is that of its mirror reflection in daylight. They and ε are means over polarisations. The film is free-standing and has that mean ε, and the sunlight is AM1.5G. The sphere is far smaller than the wavelength, and a value for a range is a mean over photon energy.", "r²SCAN puts the filled d bands of Au too high, so any transitions from them begin too low, in a true metal by some tenths of an eV.", "The lowest plasmon is taken as the first energy at which ε₁ rises through zero with an ε₂ under 2, or under 5 if that zero is sharp. The strongest peak of energy loss can lie far higher. Over 8 eV ε₁ often grazes zero, so the plasmon can be many eV wide, and another zero could have counted. Its energy hasn't been tested against measurement.", "The remaining notes are on the crystal's structure and ground state.", "r²SCAN puts the magnetic metals Cr, Fe and Co too low in energy beside many of their compounds, so one that has been made can seem unstable, most of all where that element is among its competing phases."], "structure": {"cell": {"a": 9.205, "b": 6.16, "c": 7.801, "beta": 116.38}, "sites": [["Zr", "4i", 0.0259, 0, 0.224], ["Zr", "4i", 0.2928, 0, 0.6993], ["Zr", "4i", 0.3094, 0, 0.1159], ["Co", "4g", 0, 0.2983, 0], ["Au", "4h", 0, 0.2807, 0.5]], "relaxed_in": "r²SCAN", "starting_structure": "a calculated one from the Alexandria database"}, "values": {"unscreened_plasma_energy_of_free_electrons_eV": 2.37, "least_unscreened_plasma_energy_over_polarisations_eV": 2.04, "polarisation_of_plasmon_and_onset": "in the direction in which the crystal conducts best", "lowest_plasmon_eV": 14.76, "interband_onset_eV": null, "reflectance_percent": {"450 nm": 53, "550 nm": 60, "633 nm": 61, "650 nm": 62}, "permittivity_at_633_nm": {"ε1": -5.2, "ε2": 26}, "interband_ε2": {"0.5 eV": 81, "0.75 eV": 61, "1 eV": 46, "1.25 eV": 39, "1.5 eV": 36, "2 eV": 25, "3 eV": 14, "5 eV": 7.9}, "plasmonic_quality_−ε1/ε2_at_633_nm": 0.2, "colour_CIELAB": {"L*": 81, "a*": 0, "b*": 6, "C*": 6}, "sunlight_absorbed_by_an_opaque_piece_percent": 39, "daylight_through_a_10_nm_film_percent": 21, "width_of_hyperbolic_range_eV": 0.0, "absorption_of_a_small_sphere_in_water_um2_per_um3": {"400 to 700 nm": 15, "700 to 1350 nm": 3.9}, "mean_interband_ε2_from_800_to_2500_nm": 50}, "ground_state": {"method": "r²SCAN", "program": "dft", "energy_above_hull_meV_per_atom": 132, "magnetic_order": "none"}, "notes_on_the_results": {"notes": ["The free electrons' plasma energy is 2.37 eV (2.8 along b, 2.2 perpendicular to the bc plane and 2.0 along c). The plasmon is given for light polarised in the direction in which the crystal conducts best. With the transitions between bands, the lowest plasmon lies at 14.76 eV, where that polarisation's ε₁ rises through zero and ε₂, with the free electrons' part, is 0.95.", "For light polarised in the direction in which the crystal conducts best, the ε₂ of the transitions between bands is already over 1 at 0.3 eV, the lowest energy that is looked at, so no onset is given. A clear window, in which it stays under 1 just above the plasmon, is looked for only where the plasmon lies under 5 eV.", "At 633 nm, depending on the polarisation, the reflectance runs from 59 to 63%, a contrast of 4 points.", "The absorption of a small sphere of it in water has no strong, clear peak between 0.5 and 5 eV, but rises to 64 μm² per μm³ by 5 eV. The sphere's plasmon needs ε₁ near −3.5 and a small ε₂.", "From 0.3 eV, the lowest energy that is looked at, to 1.58 eV, ε₁ is negative for one polarisation and positive for another, and that is the widest of several such stretches. But to count as hyperbolic it has to be larger in size than ε₂ in both, and no such range is 0.05 eV wide. Within that stretch it comes nearest at 0.37 eV, where ε is −23 + 125i along b and 18 + 93i at 15° from c."]}, "run_times": {"this_property": ["r²SCAN single point with independent-particle optics (10 atoms, 300 k-points, 150-point k-mesh for the optics, 172 bands, k·p interpolation between the k-points): 5.5 min on 4 vCPUs (Intel Xeon)."]}}